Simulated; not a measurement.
{"formula": "SrGeO3", "space_group": "P2_12_12_1", "property": "large polarons", "method": {"name": "r²SCAN, by Fröhlich's model and Feynman's solution of it, from the band masses, the Born charges and the vibrations at Γ", "program": "dft", "known_error": "In our tests on six simple semiconductors and halides, the electrons' coupling lay within 20% of the value that follows from measurements in five (listed by Devreese, arXiv:cond-mat/0004497) and was half of it in CuCl (whose measured phonon we took from memory), and holes, edges of d or f bands and compounds of Pb, Bi or Po weren't tested."}, "notes": ["Masses are in electron masses, at the polar phonons' energy from each band edge, and α is the Fröhlich coupling. The model leaves out short-range forces, which can trap a carrier whatever its α.", "Here k is in the reciprocal vectors of the cell that is given.", "The remaining notes are on the crystal's structure and ground state.", "The gap in r²SCAN is typically 20 to 30% too narrow, by our tests."], "caution": "Some of these results are doubtful; see the notes after them.", "values": {"electron_frohlich_coupling": 2.64, "electron_polaron_binding_meV": 131, "electron_polaron_mass_m_e": 0.71, "hole_frohlich_coupling": null, "hole_polaron_binding_meV": null, "hole_polaron_mass_m_e": null, "mean_longitudinal_polar_phonon_meV": 48}, "structure": {"cell": {"a": 4.379, "b": 5.532, "c": 12.379}, "sites": [["Sr", "4a", 0.2186, 0.1742, 0.3635], ["Ge", "4a", 0.1769, 0.8152, 0.5806], ["O", "4a", 0.2292, 0.2841, 0.9453], ["O", "4a", 0.2308, 0.1236, 0.585], ["O", "4a", 0.2523, 0.3805, 0.1855]], "relaxed_in": "r²SCAN", "starting_structure": "a guess, made by putting other elements into another crystal's structure, and relaxing or resizing it with learned potentials"}, "ground_state": {"method": "r²SCAN", "program": "dft", "energy_above_hull_meV_per_atom": 38, "magnetic_order": "none"}, "notes_on_the_results": {"notes": ["ε∞ is 3.04 and ε₀ is 10.1, and 1/ε∞ − 1/ε₀, as a mean over directions, is 0.230. The longitudinal polar modes that screen most lie between 20 and 103 meV. One mean stands for them only roughly.", "Electrons, at Γ: the conductivity mass is 0.42, and α uses ⟨√m⟩² = 0.42. Summed over the polar modes, α is 2.64, and with a mean phonon of 48 meV the length √(ħ/2mω) is 13.8 Å. The polaron is bound by 131 meV, and its mass is 0.71.", "Holes, at the zone-boundary point k = (0.5, 0, 0): the conductivity mass is 3.9, and α uses ⟨√m⟩² = 5.8, over 2 bands. Summed over the polar modes, α is 9.93, and with a mean phonon of 47 meV the length √(ħ/2mω) is 3.7 Å. The polaron is bound by 625 meV, and its mass is 1700. With the band's anisotropy, the coupling is taken to add to the polaron's mass as α = 13.15 would in a round band. The bands' mixing, which is left out, would make the polaron heavier. By direction and band, the masses run from about 1.8 to 23 or more, so one mass stands for them only roughly. The polaron's binding and mass are unsure, since so strongly coupled a carrier may well trap itself and hop, which a large polaron's model doesn't describe. None of these numbers for the holes counts as a value, since in r²SCAN another valley at Γ, or a flat stretch of the band, lies within 0.05 eV of their edge, and the model leaves that out.", "The remaining notes are on the crystal's structure and ground state.", "The crystal lies 38 meV per atom above another structure of this formula, a measured one (COD 1530475) in space group P-1."]}, "run_times": {"this_property": ["r²SCAN DFPT Γ-point phonons, permittivity and Born charges with their ground state (20 atoms, 32 k-points, further k-points of its own for the field's response): 39 s on 16 vCPUs (AMD EPYC).", "r²SCAN single point with band energies, 2 runs (20 atoms, 32 k-points, bands at 56 k-points): 9 to 16 s each on 16 vCPUs (AMD EPYC).", "r²SCAN single point with band energies, 3 runs (20 atoms, 32 k-points): from 26 s (bands at 21 k-points) to 29 s (bands at 17 k-points) on 4 vCPUs (Intel Xeon), summing to 82 s.", "Together these used 23 vCPU-minutes."]}}